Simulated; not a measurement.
{"formula": "WMo2", "space_group": "P-1", "property": "relaxed structure and formation energy", "method": {"name": "r²SCAN", "program": "dft", "known_error": "On alloys and other crystals with few anions or none in our tests, it missed measured formation enthalpies by 0.05 eV per atom and volumes by 1.5% on average. Its competing phases and elements may have used any of our builds. Put on one zero, their energies agreed within 0.13 meV per atom in nine of ten, but about one magnetic run in fifty ended in another state."}, "notes": ["A learned potential took the relaxation's first steps, and DFT finished it. No distortion of lower symmetry was looked for, except any that an order of spins or orbitals brings, so the crystal may be unstable against one.", "The values with spin–orbit coupling rest on a further run, with no atom moved. All the others leave it out.", "The hull is built from a list of measured and predicted phases of these elements, in the same method. Most of those were relaxed by a learned potential and then loosely by DFT, which in a few left the potential's cell as it was.", "In our tests the cohesive energies of 22 transition metals missed by 0.4 eV per atom on average, and a compound carries its elements' errors in proportion.", "The states at the Fermi level are averaged over about 0.1 eV.", "A label such as Mo1 counts that element's sites, in the structure's order.", "The formation energy is relative to bcc W and bcc Mo."], "values": {"formation_energy_eV_per_atom": 0.0, "energy_above_hull_meV_per_atom": 5, "cohesive_energy_eV_per_atom": 6.41, "band_gap_eV": 0.0, "states_at_fermi_level_per_eV_per_atom": 0.48, "unenhanced_sommerfeld_coefficient_mJ_per_K2_per_mol_of_atoms": 1.13, "density_g_per_cm3": 13.22, "volume_Å3_per_atom": 15.74, "magnetic_order": "none", "formation_energy_with_spin_orbit_eV_per_atom": 0.007, "band_gap_with_spin_orbit_eV": 0.0, "states_at_fermi_level_with_spin_orbit_per_eV_per_atom": 0.47, "dimensions_of_bonding": 3, "is_polar": false, "nearest_neighbours_Å": {"Mo–Mo": 2.73, "W–Mo": 2.73}, "neighbours": {"W": "10 Mo (5 at 2.73 to 2.74 and 5 at 3.15 to 3.16 Å) and 4 W (2 at 2.73, 1 at 2.74 and 1 at 3.15 Å)", "Mo1": "10 Mo (6 at 2.73 to 2.74 and 4 at 3.15 to 3.16 Å) and 4 W (1 at 2.73, 1 at 2.74 and 2 at 3.15 Å)", "Mo2": "6 W (3 at 2.73 to 2.74 and 3 at 3.15 to 3.16 Å) and 8 Mo (5 at 2.73 and 3 at 3.16 Å)"}, "lowest_mixture_of_other_formulas": [{"formula": "WMo", "space_group": "Pm-3m", "share_of_atoms": 0.667, "formation_energy_eV_per_atom": -0.008, "structure_is_from": "OQMD"}, {"formula": "Mo", "share_of_atoms": 0.333}], "energy_above_that_mixture_meV_per_atom": 5}, "structure": {"cell": {"a": 2.734, "b": 5.235, "c": 6.882, "alpha": 78.05, "beta": 82.38, "gamma": 79.99}, "sites": [["W", "2i", 0.0846, 0.0831, 0.1669], ["Mo", "2i", 0.2518, 0.2498, 0.5], ["Mo", "2i", 0.4176, 0.4165, 0.8332]], "relaxed_in": "r²SCAN", "before_relaxation": {"source": "a calculated one from the Alexandria database", "space_group": "P-1", "cell": {"a": 2.749, "b": 5.261, "c": 6.892, "alpha": 78.07, "beta": 82.44, "gamma": 80.19}, "sites": [["W", "2i", 0.0843, 0.0832, 0.1669], ["Mo", "2i", 0.2514, 0.2498, 0.4999], ["Mo", "2i", 0.4174, 0.4165, 0.8332]]}}, "notes_on_the_results": {"notes": ["Another structure of this formula, one from Alexandria in space group Cmcm, lies 1 meV per atom above the crystal, which counts as a tie, and has nearly the same volume.", "No lower state came from starting with parallel spins."]}, "run_times": {"relaxation_and_ground_state": ["The learned potential PET-MAD, first guess at the structure, which DFT may not use (6 atoms): 11 s on 4 vCPUs (Intel Xeon).", "r²SCAN single point, 2 runs (6 atoms): 12 s (392 k-points, light settings) and 21 s (108 k-points, spin-polarised) on 4 vCPUs.", "r²SCAN single point, 3 runs (6 atoms): from 7 s (392 k-points, spin-polarised, light settings) to 13 s (1,040 k-points) on 16 vCPUs (AMD EPYC), summing to 28 s.", "r²SCAN relaxation, 2 runs (6 atoms): 11 s (392 k-points, 6 steps) and 19 s (1,040 k-points, 5 steps) on 16 vCPUs.", "r²SCAN single point with band energies (6 atoms, 490 k-points, bands at 1,156 k-points): 19 s on 16 vCPUs (AMD EPYC).", "r²SCAN single point with density of states (6 atoms, 216 k-points, 1,728-point k-mesh for the density of states): 9 s on 16 vCPUs (AMD EPYC).", "r²SCAN+SOC single point with density of states (6 atoms, 216 k-points, 1,728-point k-mesh for the density of states): 35 s on 16 vCPUs (Intel Xeon).", "Together these used 35 vCPU-minutes."]}}